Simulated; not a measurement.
{"material": "amorphous Ga₀.₇Zr₀.₃O₁.₆₅ on SiGe", "family": "amorphous insulators on silicon, germanium and other cubic channels", "design": {"channel": "SiGe", "host": "Ga", "guest": "Zr", "share": 0.3, "nitrogen": 0}, "what": "band alignment of amorphous Ga₀.₇Zr₀.₃O₁.₆₅ and SiGe(001), as the mean of 10 stacks", "method": "A stack is periodic, with two abrupt interfaces on SiGe(001), and has no native oxide, interlayer, hydrogen or fixed charge. The insulator has just enough extra anions to take the electrons of the faces' cut bonds. The channel is an unstrained, ordered cell of eight atoms, and not a random alloy. The insulator was melted and quenched between the faces by the learned potential PET-MAD, with every mass set to 25 u, under restraints that keep the channel whole, its back bonds free of anions, the anions apart and the film unpolarised. Then r²SCAN relaxed it for up to about eight steps at one k-point, with the channel's inner planes held, and lined up the two sides by the potentials at their atoms. The insulator's edges are medians over 6 cells of the glass alone, which PET-MAD quenched and r²SCAN relaxed. They are from PBE0 with 1/ε∞ of exact exchange, in one snapshot of PET-MAD's zero-point and 300 K vibrations. The channel's edges are HSE06's at r²SCAN's lattice, with the valence edge raised as spin–orbit coupling raises r²SCAN's. The code is our DFT code, but for the channel's lattice and spin–orbit shift and the glass's ε∞, which are VASP's. The optical permittivity is from r²SCAN in VASP.", "check_against_measurements": {"summary": "This method failed its check, against internal photoemission from one group on 12 channels and photoemission from seven groups on silicon. Between channels, a change in the insulator's conduction edge over the channel's valence edge was 0.68 eV off (root mean square), where 0.5 was allowed and predicting no change gives 0.70. A change of insulator was 0.69 eV off for electrons, against 0.64, and 0.87 for holes, against 0.92. Without silica, both were about twice as far off as predicting no change. Against internal photoemission, the conduction edges of insulators other than silica lay 0.5 eV too low on silicon, on average, and 0.5 eV too high on germanium. Barriers for holes were 0.7 eV too high on average, and Al₂O₃'s and HfO₂'s on silicon 0.9 to 2.3 eV too high. Nine of the alloy channels weren't compared, SiGe among them. The channel's gap, which the barrier for electrons subtracts, is unchecked, as are the density, the permittivity and the bonds.", "properties": {}}, "caveats": ["The potential feels no long-range field, and it sets where the ions near the interface end up, and so the interface's dipole. Melting eight pairs again in r²SCAN moved their mean barriers by up to 0.7 eV, and the standard errors leave that out.", "A stack has a gap if r²SCAN gives it over 0.3 eV at its one k-point. The others are averaged in, and the mean is unsound if they are the majority.", "By our own rule, a cell is partly crystallised if its cations' strongest Bragg peak is over half a perfect crystal's. Glassy ones have 0.15 to 0.4 of it, and some lie between.", "The hybrid's gaps of these glasses can miss those of real films by about 2 eV either way. Silica's is 9.9 eV against a measured 8.9 (Afanas'ev and Stesmans, 2000)."], "percent_of_stacks_with_a_gap": 100.0, "channel_gap_ev": 0.881, "values": {"electron_barrier_ev": 0.588, "hole_barrier_ev": 3.833, "insulator_gap_ev": 5.301, "density_g_cm3": 5.036, "optical_permittivity": 3.7}, "standard_errors_of_sampling": {"electron_barrier_ev": 0.105, "hole_barrier_ev": 0.098, "insulator_gap_ev": 0.097, "density_g_cm3": 0.093, "optical_permittivity": 0.071}, "standard_deviation_between_stacks_ev": 0.273, "with_the_glass_edges_from": {"r2scan": {"electron_barrier_ev": -0.077, "hole_barrier_ev": 2.683}, "hse06": {"electron_barrier_ev": 0.267, "hole_barrier_ev": 3.448}, "dielectric_dependent_pbe0_at_rest": {"electron_barrier_ev": 0.677, "hole_barrier_ev": 4.014}}, "partly_crystallised_but_counted_with_the_rest": {"stacks": "0 of 10", "cells_of_the_glass": "0 of 6"}, "definitions": "The barrier for holes is the channel's valence edge less the insulator's, and that for electrons is the insulator's conduction edge less the channel's. By our own rule, the glass's valence edge passes over one filled level for every 20 anions, which in oxides usually puts it 0.2 to 0.7 eV under the highest, and with nitrogen can put it further. Its conduction edge passes over up to as many empty levels that are spread over fewer than ten atoms.", "run_times": ["r²SCAN and HSE06 on the channel's crystal in our DFT code (8 atoms): 40 s on 16 vCPUs (AMD EPYC).", "melt, quench and vibrations of the glass with PET-MAD, 6 runs (114 atoms): 2,698 to 2,878 s each on 4 vCPUs (AMD EPYC).", "r²SCAN relaxation of the glass in our DFT code, 6 runs (114 atoms): 90 to 799 s each on 16 vCPUs (AMD EPYC, Intel Xeon).", "levels of the glass in our DFT code, once with HSE06 and twice with dielectric-dependent PBE0, 6 runs (114 atoms): 331 to 737 s each on 16 vCPUs (AMD EPYC, Intel Xeon).", "melt and quench of the insulator on the channel with PET-MAD, 10 runs (234 atoms): 567 to 1,895 s each on 16 vCPUs (AMD EPYC, Intel Xeon).", "r²SCAN relaxation of the stack in our DFT code, 10 runs (234 atoms): 192 to 369 s each on 16 vCPUs (AMD EPYC, Intel Xeon)."]}